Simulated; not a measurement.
{"material": "amorphous Co₆₆B₂₈W₆", "nominal_atomic_percent": {"B": 28.0, "Co": 66.0, "W": 6.0}, "how_its_cells_were_made": "The learned potential PET-OMat-S 1.0 cooled 4 melts of about 100 atoms (starting temperature 2400 to 2900 K) at 65 to 80 K/ps, with its pressure corrected to DFT's, to 45% of their starting temperature, and then to 300 K in a few ps. VASP, in r²SCAN at one k-point, with collinear spin from a ferromagnetic start, then relaxed each glass's atoms and volume at 0 K. So fast a quench leaves more disorder than a real glass has, and the composition may really crystallise or unmix.", "cell": "Number 4 of 4. One cell's values scatter about the glass's.", "atoms_in_the_cell": {"B": 28, "Co": 66, "W": 6}, "structure": {"method": "A learned potential's quench, relaxed in r²SCAN by VASP.", "cubic_cell_side_angstrom": 9.839, "positions_angstrom": {"B": [[8.31, 7.67, 2.79], [1.86, 6.25, 5.14], [2.37, 2.22, 0.29], [3.55, 2.81, 1.51], [0.61, 4.32, 8.9], [0.5, 1.38, 4.24], [7.36, 4.01, 0.19], [3.34, 5.77, 9.41], [2.1, 8.62, 0.08], [3.66, 8.7, 4.72], [1.58, 1.16, 7.17], [8.7, 0.99, 0.19], [7.04, 8.85, 7.99], [5.74, 1.49, 7.23], [7.18, 6.92, 5.74], [1.12, 6.17, 1.84], [5.95, 0.06, 1.61], [3.18, 3.74, 7.14], [4.16, 7.4, 1.99], [8.53, 0.57, 6.7], [3.43, 1.54, 3.36], [6.09, 5.08, 9.33], [9.49, 7.18, 9.04], [7.23, 1.45, 2.65], [8.91, 3.98, 6.38], [0.01, 3.69, 2.11], [2.02, 8.08, 5.06], [5.89, 4.16, 3.67]], "Co": [[2.19, 5.32, 7.84], [1.06, 7.17, 6.66], [1.71, 4.19, 0.77], [7.14, 5.8, 1.41], [7.99, 9.53, 1.68], [5.43, 3.94, 1.25], [9.79, 0.95, 8.33], [5.86, 7.39, 7.31], [7.55, 4.25, 4.84], [6.47, 9.78, 3.72], [5.55, 7.99, 4.82], [9.19, 5.53, 2.8], [7.22, 6.34, 3.79], [7.67, 3.67, 2.46], [9.09, 6.0, 5.39], [9.63, 3.34, 4.16], [9.17, 5.0, 0.42], [1.68, 2.84, 8.22], [2.8, 0.65, 1.57], [6.19, 7.88, 2.22], [0.04, 9.39, 3.14], [6.31, 8.75, 9.81], [0.89, 8.66, 8.33], [0.63, 7.26, 3.82], [4.61, 5.34, 7.78], [0.41, 9.57, 5.88], [8.58, 8.92, 9.31], [8.5, 7.83, 7.04], [3.95, 3.56, 3.4], [3.32, 7.63, 8.43], [0.59, 0.01, 0.81], [9.5, 5.63, 7.84], [5.16, 5.79, 2.86], [0.02, 2.19, 6.3], [3.3, 6.94, 3.79], [0.19, 2.53, 0.39], [5.08, 6.64, 0.2], [4.08, 8.85, 0.52], [9.51, 7.54, 1.28], [8.66, 3.24, 8.45], [4.51, 0.81, 5.03], [6.41, 2.31, 4.26], [1.45, 6.59, 9.73], [0.99, 4.45, 6.04], [8.24, 8.4, 4.71], [4.27, 9.23, 2.92], [4.96, 9.58, 7.97], [2.49, 0.52, 8.99], [3.2, 5.68, 1.58], [2.16, 0.09, 4.0], [3.83, 1.85, 7.43], [7.29, 0.95, 8.43], [6.02, 3.2, 8.53], [7.42, 2.4, 6.49], [7.52, 6.72, 9.18], [7.12, 2.04, 0.73], [3.64, 7.06, 6.19], [8.4, 1.01, 4.63], [1.66, 2.41, 2.68], [3.29, 4.86, 5.47], [5.14, 1.66, 2.38], [5.48, 5.72, 5.31], [3.71, 3.71, 9.35], [6.71, 9.74, 6.19], [9.16, 1.67, 2.35], [2.1, 8.09, 1.97]], "W": [[2.91, 9.42, 6.63], [2.33, 2.37, 5.31], [5.14, 3.36, 5.98], [1.72, 4.76, 3.51], [4.77, 1.39, 9.79], [7.13, 5.12, 7.22]]}}, "density": {"method": "The volume that VASP's r²SCAN gave after the learned potential's quench.", "known_error": "Against 31 measured amorphous metals it was 3% high on average, and its root-mean-square error in a change was 9%.", "g_per_cm3": 9.23}}